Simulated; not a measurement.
{"material": "amorphous Si₀.₈Nb₀.₂O₂.₁ on SiGe₃", "family": "amorphous insulators on silicon, germanium and other cubic channels", "design": {"channel": "SiGe3", "host": "Si", "guest": "Nb", "share": 0.2, "nitrogen": 0}, "what": "one periodic stack of amorphous Si₀.₈Nb₀.₂O₂.₁ and SiGe₃(001), with two interfaces", "formula": "Nb8Ge64O100Si56", "method": "A stack is periodic, with two abrupt interfaces on SiGe₃(001), and has no native oxide, interlayer, hydrogen or fixed charge. The insulator has just enough extra anions to take the electrons of the faces' cut bonds. The channel is an unstrained, ordered cell of eight atoms, and not a random alloy. The insulator was melted and quenched between the faces by the learned potential PET-MAD, with every mass set to 25 u, under restraints that keep the channel whole, its back bonds free of anions, the anions apart and the film unpolarised. Then r²SCAN relaxed it for up to about eight steps at one k-point, with the channel's inner planes held, and lined up the two sides by the potentials at their atoms. The insulator's edges are medians over 6 cells of the glass alone, which PET-MAD quenched and r²SCAN relaxed. They are from PBE0 with 1/ε∞ of exact exchange, in one snapshot of PET-MAD's zero-point and 300 K vibrations. The channel's edges are HSE06's at r²SCAN's lattice, with the valence edge raised as spin–orbit coupling raises r²SCAN's. The code is our DFT code, but for the channel's lattice and spin–orbit shift and the glass's ε∞, which are VASP's.", "check_against_measurements": {"summary": "This method failed its check, against internal photoemission from one group on 12 channels and photoemission from seven groups on silicon. Between channels, a change in the insulator's conduction edge over the channel's valence edge was 0.68 eV off (root mean square), where 0.5 was allowed and predicting no change gives 0.70. A change of insulator was 0.69 eV off for electrons, against 0.64, and 0.87 for holes, against 0.92. Without silica, both were about twice as far off as predicting no change. Against internal photoemission, the conduction edges of insulators other than silica lay 0.5 eV too low on silicon, on average, and 0.5 eV too high on germanium. Barriers for holes were 0.7 eV too high on average, and Al₂O₃'s and HfO₂'s on silicon 0.9 to 2.3 eV too high. Nine of the alloy channels weren't compared, SiGe among them. The channel's gap, which the barrier for electrons subtracts, is unchecked, as are the density, the permittivity and the bonds.", "properties": {}}, "caveats": ["The potential feels no long-range field, and it sets where the ions near the interface end up, and so the interface's dipole. Melting eight pairs again in r²SCAN moved their mean barriers by up to 0.7 eV, and the standard errors leave that out.", "A stack has a gap if r²SCAN gives it over 0.3 eV at its one k-point. The others are averaged in, and the mean is unsound if they are the majority.", "By our own rule, a cell is partly crystallised if its cations' strongest Bragg peak is over half a perfect crystal's. Glassy ones have 0.15 to 0.4 of it, and some lie between.", "The hybrid's gaps of these glasses can miss those of real films by about 2 eV either way. Silica's is 9.9 eV against a measured 8.9 (Afanas'ev and Stesmans, 2000)."], "this_stack": {"electron_barrier_ev": 2.646, "hole_barrier_ev": 4.063, "r2scan_gap_at_one_k_point_ev": 0.144}, "mean_of_all_stacks": {"electron_barrier_ev": 2.147, "hole_barrier_ev": 4.56, "percent_with_a_gap": 80.0}, "partly_crystallised": false, "strongest_bragg_peak_of_the_cations": 0.206, "mean_atom_of_the_channel_faces": {"bonds_to_insulator_anions": 1.938, "bonds_to_insulator_cations": 0.062, "bonds_along_the_face": 0.0, "share_with_under_four_bonds": 0.125}, "largest_force_left_ev_angstrom": 0.164, "quench_ps": 13.8, "structure_from_learned_potential": {"lattice_angstrom": [[11.229, 0.0, 0.0], [0.0, 11.229, 0.0], [0.0, 0.0, 31.662]], "sites_fractional": [["Ge", 0.9987, 0.986, 0.4313], ["Ge", 0.2638, 0.279, 0.4417], ["Ge", 0.0291, 0.4991, 0.458], ["Ge", 0.2811, 0.804, 0.4366], ["Ge", 0.4992, 0.996, 0.4265], ["Ge", 0.7114, 0.1949, 0.4428], ["Ge", 0.4811, 0.4817, 0.4381], ["Ge", 0.7844, 0.781, 0.4411], ["Ge", 0.3646, 0.1328, 0.3951], ["Ge", 0.3683, 0.6294, 0.3989], ["Ge", 0.8689, 0.1235, 0.3951], ["Ge", 0.8871, 0.6172, 0.4051], ["Si", 0.1266, 0.3867, 0.3987], ["Si", 0.1344, 0.8798, 0.3892], ["Si", 0.6307, 0.3687, 0.4014], ["Si", 0.6378, 0.8704, 0.393], ["Si", 0.2518, 0.0064, 0.3508], ["Si", 0.2482, 0.5037, 0.3545], ["Si", 0.7511, 0.999, 0.3515], ["Si", 0.7537, 0.498, 0.3588], ["Ge", 0.0022, 0.256, 0.3561], ["Ge", 0.0011, 0.7449, 0.3549], ["Ge", 0.5033, 0.2545, 0.3548], ["Ge", 0.5023, 0.7467, 0.3545], ["Ge", 0.1264, 0.1236, 0.3103], ["Ge", 0.3736, 0.3764, 0.3103], ["Ge", 0.1264, 0.6236, 0.3103], ["Ge", 0.3736, 0.8764, 0.3103], ["Ge", 0.6264, 0.1236, 0.3103], ["Ge", 0.8736, 0.3764, 0.3103], ["Ge", 0.6264, 0.6236, 0.3103], ["Ge", 0.8736, 0.8764, 0.3103], ["Ge", 0.0014, 0.9986, 0.265], ["Ge", 0.2486, 0.2514, 0.265], ["Ge", 0.0014, 0.4986, 0.265], ["Ge", 0.2486, 0.7514, 0.265], ["Ge", 0.5014, 0.9986, 0.265], ["Ge", 0.7486, 0.2514, 0.265], ["Ge", 0.5014, 0.4986, 0.265], ["Ge", 0.7486, 0.7514, 0.265], ["Ge", 0.3736, 0.1236, 0.2207], ["Ge", 0.3736, 0.6236, 0.2207], ["Ge", 0.8736, 0.1236, 0.2207], ["Ge", 0.8736, 0.6236, 0.2207], ["Si", 0.1264, 0.3764, 0.2207], ["Si", 0.1264, 0.8764, 0.2207], ["Si", 0.6264, 0.3764, 0.2207], ["Si", 0.6264, 0.8764, 0.2207], ["Si", 0.2486, 0.9986, 0.1773], ["Si", 0.2486, 0.4986, 0.1773], ["Si", 0.7486, 0.9986, 0.1773], ["Si", 0.7486, 0.4986, 0.1773], ["Ge", 0.0014, 0.2514, 0.1773], ["Ge", 0.0014, 0.7514, 0.1773], ["Ge", 0.5014, 0.2514, 0.1773], ["Ge", 0.5014, 0.7514, 0.1773], ["Ge", 0.1264, 0.1236, 0.133], ["Ge", 0.3736, 0.3764, 0.133], ["Ge", 0.1264, 0.6236, 0.133], ["Ge", 0.3736, 0.8764, 0.133], ["Ge", 0.6264, 0.1236, 0.133], ["Ge", 0.8736, 0.3764, 0.133], ["Ge", 0.6264, 0.6236, 0.133], ["Ge", 0.8736, 0.8764, 0.133], ["Ge", 0.0046, 0.9895, 0.0882], ["Ge", 0.2496, 0.2543, 0.0865], ["Ge", 0.9974, 0.5055, 0.0871], ["Ge", 0.2481, 0.7498, 0.0849], ["Ge", 0.5013, 0.0065, 0.0854], ["Ge", 0.7464, 0.2498, 0.0846], ["Ge", 0.5062, 0.5007, 0.0839], ["Ge", 0.7448, 0.7585, 0.0857], ["Ge", 0.3667, 0.1233, 0.0388], ["Ge", 0.3808, 0.6331, 0.0388], ["Ge", 0.8731, 0.1091, 0.0459], ["Ge", 0.8438, 0.6024, 0.0432], ["Si", 0.1298, 0.3882, 0.044], ["Si", 0.1204, 0.8719, 0.0388], ["Si", 0.6353, 0.38, 0.0358], ["Si", 0.6343, 0.8986, 0.0388], ["Si", 0.2076, 0.0324, 0.9969], ["Si", 0.2687, 0.4854, 0.997], ["Si", 0.7838, 0.9964, 0.9877], ["Si", 0.7216, 0.4756, 0.9731], ["Ge", 0.0094, 0.2378, 0.0109], ["Ge", 0.965, 0.7415, 0.0003], ["Ge", 0.4746, 0.275, 0.994], ["Ge", 0.4621, 0.8256, 0.0024], ["O", 0.2568, 0.9886, 0.9515], ["O", 0.1023, 0.2948, 0.7435], ["Nb", 0.1636, 0.3727, 0.6206], ["Si", 0.3104, 0.6156, 0.9196], ["O", 0.4903, 0.1767, 0.8292], ["Si", 0.1401, 0.0181, 0.8077], ["Si", 0.5138, 0.0403, 0.6333], ["O", 0.2783, 0.1384, 0.7212], ["O", 0.6756, 0.4012, 0.9318], ["O", 0.8796, 0.3117, 0.8125], ["O", 0.3949, 0.0398, 0.6009], ["Si", 0.7846, 0.8157, 0.7638], ["O", 0.8243, 0.3029, 0.7309], ["Nb", 0.0696, 0.9695, 0.6551], ["O", 0.5738, 0.7043, 0.687], ["Si", 0.4662, 0.438, 0.6006], ["Nb", 0.6484, 0.7971, 0.8565], ["Si", 0.2614, 0.0848, 0.5874], ["O", 0.859, 0.4998, 0.9626], ["O", 0.1544, 0.9084, 0.7734], ["O", 0.4442, 0.5997, 0.9375], ["O", 0.0329, 0.3725, 0.5812], ["O", 0.6488, 0.6666, 0.8974], ["O", 0.3515, 0.7034, 0.6658], ["O", 0.0793, 0.1136, 0.6843], ["O", 0.7976, 0.7935, 0.5709], ["O", 0.0159, 0.0862, 0.7985], ["O", 0.9873, 0.592, 0.5576], ["Si", 0.1164, 0.4326, 0.7608], ["O", 0.4978, 0.5389, 0.6353], ["Si", 0.5712, 0.667, 0.9396], ["Si", 0.5317, 0.3101, 0.817], ["Si", 0.1201, 0.131, 0.5093], ["O", 0.5621, 0.329, 0.6022], ["O", 0.5901, 0.0993, 0.455], ["O", 0.5757, 0.9153, 0.6494], ["O", 0.0948, 0.3764, 0.9365], ["O", 0.2659, 0.7351, 0.7393], ["Si", 0.2609, 0.8134, 0.7823], ["Si", 0.3988, 0.06, 0.7162], ["O", 0.5759, 0.7062, 0.5454], ["O", 0.8647, 0.5327, 0.7919], ["O", 0.3859, 0.8804, 0.7888], ["O", 0.4838, 0.7361, 0.8514], ["O", 0.8111, 0.8288, 0.889], ["O", 0.3588, 0.3804, 0.9838], ["O", 0.9931, 0.7427, 0.6172], ["Si", 0.078, 0.6468, 0.5928], ["O", 0.9001, 0.882, 0.4537], ["O", 0.7042, 0.7565, 0.8021], ["O", 0.6827, 0.2024, 0.8864], ["O", 0.3796, 0.3749, 0.4593], ["O", 0.0371, 0.9049, 0.9193], ["Si", 0.2861, 0.8017, 0.6952], ["O", 0.4724, 0.1116, 0.6752], ["O", 0.2509, 0.4723, 0.7536], ["O", 0.0944, 0.0415, 0.4702], ["O", 0.0738, 0.4385, 0.8092], ["Nb", 0.8851, 0.4631, 0.567], ["Si", 0.3732, 0.6551, 0.8364], ["O", 0.8397, 0.0485, 0.8571], ["O", 0.7431, 0.2628, 0.6508], ["O", 0.2505, 0.727, 0.8227], ["O", 0.7347, 0.7559, 0.4917], ["O", 0.7693, 0.7807, 0.6518], ["O", 0.8889, 0.3694, 0.5133], ["O", 0.5061, 0.2435, 0.9396], ["Si", 0.6742, 0.2393, 0.6073], ["O", 0.4225, 0.5916, 0.7943], ["O", 0.198, 0.788, 0.4833], ["O", 0.9647, 0.7052, 0.9452], ["O", 0.2608, 0.7519, 0.9147], ["O", 0.4468, 0.5228, 0.7157], ["Si", 0.8647, 0.2317, 0.5272], ["Si", 0.3908, 0.4875, 0.7616], ["O", 0.9186, 0.9457, 0.6294], ["O", 0.5415, 0.3713, 0.864], ["O", 0.3571, 0.9266, 0.6987], ["Si", 0.9157, 0.8299, 0.9239], ["O", 0.225, 0.5562, 0.9548], ["O", 0.3591, 0.6468, 0.5136], ["O", 0.8216, 0.5275, 0.7047], ["O", 0.8952, 0.2812, 0.9772], ["O", 0.1792, 0.2501, 0.4879], ["O", 0.7022, 0.8664, 0.7247], ["Nb", 0.9445, 0.3791, 0.9268], ["O", 0.8636, 0.9144, 0.7871], ["O", 0.4736, 0.065, 0.7585], ["O", 0.7869, 0.1239, 0.7803], ["O", 0.7632, 0.5689, 0.543], ["O", 0.125, 0.9504, 0.8519], ["O", 0.551, 0.5622, 0.4789], ["O", 0.2174, 0.316, 0.6739], ["Si", 0.2178, 0.6727, 0.5134], ["O", 0.8775, 0.7203, 0.7436], ["O", 0.8604, 0.8736, 0.9743], ["Si", 0.9345, 0.4408, 0.8243], ["O", 0.4888, 0.4877, 0.5534], ["O", 0.3462, 0.9631, 0.8718], ["Si", 0.8643, 0.812, 0.6161], ["O", 0.3201, 0.5642, 0.8719], ["Nb", 0.8487, 0.3764, 0.6773], ["O", 0.1358, 0.5479, 0.6227], ["O", 0.9911, 0.1597, 0.5317], ["Si", 0.8061, 0.1341, 0.8969], ["O", 0.2652, 0.0897, 0.8079], ["Nb", 0.2118, 0.9076, 0.9012], ["Si", 0.5967, 0.3044, 0.9059], ["O", 0.4382, 0.3667, 0.7835], ["Si", 0.7212, 0.706, 0.5393], ["O", 0.5809, 0.9439, 0.8451], ["Si", 0.4651, 0.6149, 0.6771], ["O", 0.0331, 0.5281, 0.7348], ["O", 0.3252, 0.4096, 0.6027], ["O", 0.7765, 0.0597, 0.9415], ["O", 0.5415, 0.8034, 0.9525], ["O", 0.1517, 0.841, 0.6778], ["Si", 0.8985, 0.5775, 0.7446], ["O", 0.7855, 0.1703, 0.491], ["O", 0.6473, 0.6001, 0.9763], ["O", 0.6176, 0.1065, 0.6061], ["O", 0.2237, 0.0681, 0.5378], ["O", 0.8236, 0.4648, 0.6202], ["O", 0.1106, 0.1339, 0.9859], ["Si", 0.7838, 0.2668, 0.7784], ["Nb", 0.4268, 0.0248, 0.8192], ["Si", 0.8784, 0.0451, 0.808], ["O", 0.9986, 0.3484, 0.661], ["O", 0.4018, 0.8955, 0.4536], ["O", 0.913, 0.2278, 0.8989], ["Si", 0.1679, 0.2192, 0.7073], ["O", 0.1685, 0.9886, 0.6104], ["O", 0.7798, 0.2515, 0.5695], ["O", 0.1764, 0.7052, 0.5609], ["O", 0.1505, 0.5649, 0.4868], ["O", 0.9219, 0.4691, 0.8731], ["Si", 0.6525, 0.8214, 0.6788], ["O", 0.6544, 0.3171, 0.7905], ["O", 0.2101, 0.2124, 0.5996], ["Si", 0.493, 0.6028, 0.5244]]}, "structure_after_r2scan": {"lattice_angstrom": [[11.229, 0.0, 0.0], [0.0, 11.229, 0.0], [0.0, 0.0, 31.662]], "sites_fractional": [["Ge", 0.9948, 0.983, 0.4343], ["Ge", 0.2624, 0.2782, 0.4439], ["Ge", 0.034, 0.512, 0.4541], ["Ge", 0.2826, 0.8054, 0.4405], ["Ge", 0.4972, 0.9965, 0.4308], ["Ge", 0.709, 0.1903, 0.4448], ["Ge", 0.4783, 0.4775, 0.4411], ["Ge", 0.7809, 0.7848, 0.4439], ["Ge", 0.3626, 0.1302, 0.3973], ["Ge", 0.3698, 0.6302, 0.4016], ["Ge", 0.8672, 0.1213, 0.3968], ["Ge", 0.8781, 0.6226, 0.4058], ["Si", 0.1289, 0.3878, 0.3996], ["Si", 0.1348, 0.8812, 0.3924], ["Si", 0.6269, 0.3666, 0.4034], ["Si", 0.6361, 0.874, 0.3952], ["Si", 0.2506, 0.0051, 0.3515], ["Si", 0.251, 0.506, 0.3548], ["Si", 0.7512, 0.9981, 0.3521], ["Si", 0.7519, 0.4948, 0.3591], ["Ge", 0.0011, 0.2556, 0.3566], ["Ge", 0.0038, 0.7445, 0.3563], ["Ge", 0.5017, 0.2517, 0.3556], ["Ge", 0.5031, 0.7474, 0.3555], ["Ge", 0.1264, 0.1236, 0.3103], ["Ge", 0.3736, 0.3764, 0.3103], ["Ge", 0.1264, 0.6236, 0.3103], ["Ge", 0.3736, 0.8764, 0.3103], ["Ge", 0.6264, 0.1236, 0.3103], ["Ge", 0.8736, 0.3764, 0.3103], ["Ge", 0.6264, 0.6236, 0.3103], ["Ge", 0.8736, 0.8764, 0.3103], ["Ge", 0.0014, 0.9986, 0.265], ["Ge", 0.2486, 0.2514, 0.265], ["Ge", 0.0014, 0.4986, 0.265], ["Ge", 0.2486, 0.7514, 0.265], ["Ge", 0.5014, 0.9986, 0.265], ["Ge", 0.7486, 0.2514, 0.265], ["Ge", 0.5014, 0.4986, 0.265], ["Ge", 0.7486, 0.7514, 0.265], ["Ge", 0.3736, 0.1236, 0.2207], ["Ge", 0.3736, 0.6236, 0.2207], ["Ge", 0.8736, 0.1236, 0.2207], ["Ge", 0.8736, 0.6236, 0.2207], ["Si", 0.1264, 0.3764, 0.2207], ["Si", 0.1264, 0.8764, 0.2207], ["Si", 0.6264, 0.3764, 0.2207], ["Si", 0.6264, 0.8764, 0.2207], ["Si", 0.2486, 0.9986, 0.1773], ["Si", 0.2486, 0.4986, 0.1773], ["Si", 0.7486, 0.9986, 0.1773], ["Si", 0.7486, 0.4986, 0.1773], ["Ge", 0.0014, 0.2514, 0.1773], ["Ge", 0.0014, 0.7514, 0.1773], ["Ge", 0.5014, 0.2514, 0.1773], ["Ge", 0.5014, 0.7514, 0.1773], ["Ge", 0.1264, 0.1236, 0.133], ["Ge", 0.3736, 0.3764, 0.133], ["Ge", 0.1264, 0.6236, 0.133], ["Ge", 0.3736, 0.8764, 0.133], ["Ge", 0.6264, 0.1236, 0.133], ["Ge", 0.8736, 0.3764, 0.133], ["Ge", 0.6264, 0.6236, 0.133], ["Ge", 0.8736, 0.8764, 0.133], ["Ge", 0.0037, 0.9876, 0.0896], ["Ge", 0.2488, 0.253, 0.0876], ["Ge", 0.9962, 0.5058, 0.0881], ["Ge", 0.2448, 0.7523, 0.0865], ["Ge", 0.4964, 0.0076, 0.0869], ["Ge", 0.7467, 0.2475, 0.0859], ["Ge", 0.5079, 0.4961, 0.0853], ["Ge", 0.7494, 0.755, 0.0869], ["Ge", 0.3593, 0.1183, 0.0401], ["Ge", 0.3669, 0.6192, 0.0431], ["Ge", 0.8711, 0.1051, 0.0475], ["Ge", 0.8391, 0.594, 0.044], ["Si", 0.1233, 0.3828, 0.0462], ["Si", 0.1127, 0.8665, 0.0401], ["Si", 0.631, 0.3709, 0.0372], ["Si", 0.6402, 0.905, 0.043], ["Si", 0.1995, 0.0244, 0.0003], ["Si", 0.2613, 0.4735, 0.0001], ["Si", 0.7836, 0.99, 0.9905], ["Si", 0.7097, 0.4668, 0.9759], ["Ge", 0.005, 0.2341, 0.0124], ["Ge", 0.9591, 0.7332, 0.0031], ["Ge", 0.4709, 0.264, 0.9967], ["Ge", 0.5027, 0.7717, 0.014], ["O", 0.2533, 0.9727, 0.9569], ["O", 0.0967, 0.2709, 0.7465], ["Nb", 0.157, 0.3601, 0.6232], ["Si", 0.2982, 0.6038, 0.9223], ["O", 0.4788, 0.1586, 0.834], ["Si", 0.1278, 0.9957, 0.811], ["Si", 0.5068, 0.0187, 0.6363], ["O", 0.2741, 0.1221, 0.7229], ["O", 0.652, 0.3979, 0.9353], ["O", 0.8592, 0.2889, 0.8163], ["O", 0.3851, 0.0222, 0.6057], ["Si", 0.7746, 0.7941, 0.7662], ["O", 0.816, 0.2862, 0.7328], ["Nb", 0.0637, 0.9515, 0.6559], ["O", 0.5694, 0.6799, 0.6898], ["Si", 0.4595, 0.4188, 0.6023], ["Nb", 0.639, 0.7811, 0.8581], ["Si", 0.254, 0.0709, 0.5905], ["O", 0.845, 0.4899, 0.9625], ["O", 0.1426, 0.8859, 0.7773], ["O", 0.4319, 0.5881, 0.9408], ["O", 0.0296, 0.3634, 0.5841], ["O", 0.643, 0.655, 0.9012], ["O", 0.3473, 0.6846, 0.6685], ["O", 0.0775, 0.0943, 0.6855], ["O", 0.7942, 0.7859, 0.5735], ["O", 0.0045, 0.0648, 0.8018], ["O", 0.9843, 0.5836, 0.5614], ["Si", 0.1043, 0.409, 0.7634], ["O", 0.4907, 0.5078, 0.641], ["Si", 0.5595, 0.6522, 0.9412], ["Si", 0.5197, 0.2903, 0.819], ["Si", 0.1174, 0.1267, 0.5114], ["O", 0.5511, 0.3055, 0.602], ["O", 0.5851, 0.1006, 0.4602], ["O", 0.5663, 0.892, 0.6523], ["O", 0.0833, 0.3697, 0.9414], ["O", 0.2587, 0.7161, 0.7416], ["Si", 0.2508, 0.7923, 0.7847], ["Si", 0.3929, 0.0414, 0.7187], ["O", 0.5732, 0.6985, 0.5491], ["O", 0.8496, 0.5089, 0.7931], ["O", 0.3741, 0.861, 0.7933], ["O", 0.4731, 0.7169, 0.8563], ["O", 0.8021, 0.8179, 0.8927], ["O", 0.3578, 0.374, 0.9887], ["O", 0.9913, 0.7349, 0.6207], ["Si", 0.076, 0.6366, 0.596], ["O", 0.9002, 0.8784, 0.4589], ["O", 0.6919, 0.7355, 0.8042], ["O", 0.6807, 0.1972, 0.8914], ["O", 0.3771, 0.3722, 0.4638], ["O", 0.0274, 0.9021, 0.9253], ["Si", 0.2807, 0.7831, 0.6974], ["O", 0.4716, 0.09, 0.679], ["O", 0.2372, 0.4578, 0.7604], ["O", 0.091, 0.0325, 0.4743], ["O", 0.0575, 0.4111, 0.8116], ["Nb", 0.8806, 0.4552, 0.5682], ["Si", 0.364, 0.6362, 0.8394], ["O", 0.828, 0.0368, 0.8592], ["O", 0.7294, 0.247, 0.6526], ["O", 0.2409, 0.7049, 0.8249], ["O", 0.7288, 0.7538, 0.4942], ["O", 0.7642, 0.7599, 0.654], ["O", 0.8783, 0.3557, 0.518], ["O", 0.4969, 0.2301, 0.9423], ["Si", 0.6651, 0.2178, 0.6084], ["O", 0.4164, 0.5693, 0.7988], ["O", 0.2006, 0.786, 0.4877], ["O", 0.9595, 0.6971, 0.9481], ["O", 0.249, 0.7396, 0.9179], ["O", 0.4336, 0.5065, 0.7201], ["Si", 0.8597, 0.2159, 0.5301], ["Si", 0.3783, 0.4685, 0.7653], ["O", 0.907, 0.9332, 0.634], ["O", 0.5317, 0.3555, 0.8655], ["O", 0.3535, 0.9061, 0.7035], ["Si", 0.9088, 0.8215, 0.9267], ["O", 0.2159, 0.5465, 0.959], ["O", 0.3563, 0.6378, 0.5181], ["O", 0.8095, 0.509, 0.7061], ["O", 0.885, 0.2756, 0.9806], ["O", 0.1741, 0.2458, 0.4894], ["O", 0.694, 0.8444, 0.7268], ["Nb", 0.9346, 0.3679, 0.9285], ["O", 0.8501, 0.893, 0.7913], ["O", 0.4628, 0.0473, 0.7625], ["O", 0.776, 0.1027, 0.7809], ["O", 0.7619, 0.5643, 0.5452], ["O", 0.1139, 0.9292, 0.8557], ["O", 0.5487, 0.5533, 0.4831], ["O", 0.2105, 0.3077, 0.6779], ["Si", 0.2164, 0.6684, 0.5166], ["O", 0.8698, 0.6989, 0.7478], ["O", 0.8524, 0.8627, 0.9784], ["Si", 0.9183, 0.4178, 0.8256], ["O", 0.4884, 0.4822, 0.5582], ["O", 0.3365, 0.9514, 0.8765], ["Si", 0.859, 0.7993, 0.6189], ["O", 0.3084, 0.5478, 0.8757], ["Nb", 0.8389, 0.3584, 0.6778], ["O", 0.1315, 0.5373, 0.6268], ["O", 0.9903, 0.1527, 0.5358], ["Si", 0.8016, 0.1229, 0.8991], ["O", 0.2523, 0.0688, 0.8113], ["Nb", 0.2033, 0.8969, 0.9052], ["Si", 0.586, 0.2942, 0.9083], ["O", 0.4233, 0.3458, 0.7866], ["Si", 0.7174, 0.7006, 0.5411], ["O", 0.5709, 0.9258, 0.8487], ["Si", 0.458, 0.5931, 0.6801], ["O", 0.0207, 0.5037, 0.7375], ["O", 0.3178, 0.393, 0.6033], ["O", 0.7729, 0.0493, 0.9442], ["O", 0.5295, 0.7873, 0.9592], ["O", 0.1481, 0.8262, 0.6804], ["Si", 0.8866, 0.5553, 0.7462], ["O", 0.791, 0.1564, 0.4911], ["O", 0.6327, 0.5918, 0.9806], ["O", 0.6109, 0.084, 0.6095], ["O", 0.2225, 0.0672, 0.5404], ["O", 0.8182, 0.4472, 0.6213], ["O", 0.1083, 0.1302, 0.9886], ["Si", 0.7707, 0.246, 0.779], ["Nb", 0.4137, 0.0079, 0.8216], ["Si", 0.8659, 0.0263, 0.8098], ["O", 0.9895, 0.3282, 0.6633], ["O", 0.4039, 0.8943, 0.4592], ["O", 0.9129, 0.2106, 0.9034], ["Si", 0.1634, 0.2024, 0.7083], ["O", 0.1592, 0.9703, 0.6104], ["O", 0.7715, 0.2228, 0.5717], ["O", 0.1745, 0.696, 0.5647], ["O", 0.1454, 0.5628, 0.4898], ["O", 0.9075, 0.4508, 0.8744], ["Si", 0.6458, 0.7982, 0.6806], ["O", 0.6396, 0.2922, 0.7912], ["O", 0.2021, 0.1939, 0.6073], ["Si", 0.4906, 0.5949, 0.528]]}, "definitions": "The barrier for holes is the channel's valence edge less the insulator's, and that for electrons is the insulator's conduction edge less the channel's. By our own rule, the glass's valence edge passes over one filled level for every 20 anions, which in oxides usually puts it 0.2 to 0.7 eV under the highest, and with nitrogen can put it further. Its conduction edge passes over up to as many empty levels that are spread over fewer than ten atoms.", "run_times": ["r²SCAN and HSE06 on the channel's crystal in our DFT code (8 atoms): 227 s on 16 vCPUs (AMD EPYC).", "melt, quench and vibrations of the glass with PET-MAD, 6 runs (124 atoms): 2,899 to 3,081 s each on 4 vCPUs (AMD EPYC).", "r²SCAN relaxation of the glass in our DFT code, 6 runs (124 atoms): 140 to 520 s each on 16 vCPUs (AMD EPYC, Intel Xeon).", "levels of the glass in our DFT code, once with HSE06 and twice with dielectric-dependent PBE0, 6 runs (124 atoms): 265 to 949 s each on 16 vCPUs (AMD EPYC, Intel Xeon).", "melt and quench of the insulator on the channel with PET-MAD, 10 runs (228 atoms): 927 to 2,066 s each on 16 vCPUs (AMD EPYC).", "r²SCAN relaxation of the stack in our DFT code, 10 runs (228 atoms): 238 to 492 s each on 16 vCPUs (Intel Xeon)."]}